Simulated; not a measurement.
{"formula": "CaPdAu2", "space_group": "R-3m", "property": "band gap", "method": {"name": "HSE06, without phonons or spin–orbit coupling", "program": "dft", "known_error": "In our tests HSE06 closed several narrow gaps, of up to 0.3 eV, and an optical one of 0.75 eV. A zero can also be false where the real crystal has a lower symmetry."}, "values": {"band_gap_eV": 0.0, "band_gap_with_spin_orbit_eV": null}, "structure": {"cell": {"a": 5.529, "c": 27.11}, "sites": [["Ca", "3a", 0, 0, 0], ["Ca", "6c", 0, 0, 0.1414], ["Pd", "3b", 0, 0, 0.5], ["Pd", "6c", 0, 0, 0.3331], ["Au", "18h", 0.1652, 0.8348, 0.2491]], "relaxed_in": "r²SCAN", "starting_structure": "a calculated one from the Alexandria database"}, "ground_state": {"method": "r²SCAN", "program": "dft", "energy_above_hull_meV_per_atom": 27, "band_gap_eV": 0.0, "band_gap_with_spin_orbit_eV": 0.0, "magnetic_order": "none"}, "notes_on_the_results": {"notes": ["HSE06 with spin–orbit coupling wasn't run, since so plain a metal would have no gap with it either."]}, "run_times": {"this_property": ["HSE06 single point with band energies (12 atoms, 64 k-points, bands at 5 k-points): 39 s on 16 vCPUs (AMD EPYC)."]}}